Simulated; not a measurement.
{"formula": "YBiSe3", "space_group": "P2_1/m", "property": "Seebeck coefficient against doping and temperature", "of": {"carriers": "holes"}, "method": {"name": "Boltzmann equation at a constant relaxation time, on r²SCAN's bands with spin–orbit coupling and without rVV10", "program": "The DFT code and BoltzTraP2 26.3.1", "known_error": "In our tests on 18 doped crystals with gaps under 1 eV in r²SCAN, it missed 76 measured coefficients by 24 μV/K in the median, and nine in ten by under 100. Our checks add no k-points between the lines that a note describes, so a value can occasionally be off by several times what they show, above all where many bands cross near an edge, as in a supercell."}, "notes": ["Each mass is that of one parabolic band with as many holes and the same conductivity or Seebeck coefficient. Those are of the holes alone, and count the undoped crystal's own among them.", "The values without an axis are for grains of all orientations side by side. In so low a symmetry the axes are the conductivity's principal ones, which are found anew at each doping and temperature.", "While one sign of carrier conducts, the coefficient depends on how the relaxation time changes with energy, and not on its length. The second set of values has scattering in proportion to the density of states, which in doped crystals missed measurements by more, nearly always falling short, and sometimes had the wrong sign.", "Doping only moves the Fermi level in the static crystal's bands, which is crude at 10²¹ per cm³. Phonon drag and polarons are left out, and whether the crystal can be so doped or so heated isn't calculated.", "The remaining notes are on the crystal's structure and ground state.", "Without spin–orbit coupling, the gap in r²SCAN+rVV10 of a compound of Pb, Bi or Po can be far wider than the real one, as it is in PbTe and Bi₂Te₃.", "With spin–orbit coupling a gap in r²SCAN+rVV10 is usually too narrow, so it needn't be nearer the real one than the gap without."], "caution": "Some of these results are doubtful; see the notes after them.", "values": {"net_doping_per_cm3": [1e+18, 1e+19, 1e+20, 1e+21], "seebeck_coefficient_microvolt_per_K": {"300 K": [484, 287, 107, 44], "600 K": [570, 373, 186, 85], "900 K": [334, 442, 258, 124]}, "seebeck_coefficient_with_scattering_by_density_of_states_microvolt_per_K": {"300 K": [456, 259, 74, -63], "600 K": [520, 322, 128, -31], "900 K": [188, 365, 178, 9]}, "seebeck_coefficient_by_axis_microvolt_per_K": {"best conducting": {"300 K": [469, 272, 92, 23], "600 K": [545, 347, 158, 36], "900 K": [374, 403, 215, 163]}, "second": {"300 K": [519, 320, 130, 51], "600 K": [601, 405, 215, 120], "900 K": [166, 476, 298, 67]}, "third": {"300 K": [515, 317, 131, 61], "600 K": [616, 418, 232, 104], "900 K": [534, 490, 301, 142]}}, "conductivity_over_relaxation_time_1e18_per_ohm_m_s": {"300 K": [0.043, 0.43, 4.0, 17], "600 K": [0.035, 0.35, 3.1, 16], "900 K": [0.04, 0.25, 2.3, 15]}, "conductivity_over_relaxation_time_by_axis_1e18_per_ohm_m_s": {"best conducting": {"300 K": [0.09, 0.88, 7.3, 19], "600 K": [0.063, 0.62, 5.2, 17], "900 K": [0.058, 0.39, 3.4, 16]}, "second": {"300 K": [0.023, 0.24, 2.7, 17], "600 K": [0.024, 0.24, 2.4, 16], "900 K": [0.04, 0.21, 2.0, 15]}, "third": {"300 K": [0.016, 0.17, 1.9, 15], "600 K": [0.018, 0.18, 1.8, 15], "900 K": [0.022, 0.16, 1.6, 13]}}, "undoped_seebeck_coefficient_microvolt_per_K": {"600 K": -87, "900 K": -86}, "undoped_seebeck_coefficient_with_scattering_by_density_of_states_microvolt_per_K": {"600 K": -272, "900 K": -198}, "undoped_seebeck_coefficient_by_axis_microvolt_per_K": {"best conducting": {"600 K": 77, "900 K": -295}, "second": {"600 K": -411, "900 K": 1}, "third": {"600 K": 280, "900 K": 308}}, "undoped_conductivity_over_relaxation_time_1e18_per_ohm_m_s": {"600 K": 0.0013, "900 K": 0.034}, "undoped_conductivity_over_relaxation_time_by_axis_1e18_per_ohm_m_s": {"best conducting": {"600 K": 0.0019, "900 K": 0.044}, "second": {"600 K": 0.0015, "900 K": 0.044}, "third": {"600 K": 0.00048, "900 K": 0.014}}, "undoped_carriers_of_each_sign_per_cm3": {"600 K": 1.6e+16, "900 K": 5.6e+17}, "fermi_level_below_the_valence_band_top_eV": {"300 K": [-0.09, -0.03, 0.06, 0.25], "600 K": [-0.23, -0.11, 0.03, 0.23], "900 K": [-0.39, -0.23, -0.04, 0.19]}, "conductivity_mass_in_electron_masses": {"300 K": [0.65, 0.66, 0.71, 1.7], "600 K": [0.81, 0.81, 0.89, 1.7], "900 K": [1.1, 1.1, 1.2, 1.9]}, "seebeck_mass_in_electron_masses": {"300 K": [0.93, 0.92, 0.84, 1.5], "600 K": [0.91, 0.91, 0.92, 1.5], "900 K": [1.1, 1.1, 1.1, 1.6]}, "highest_power_factor_over_relaxation_time_1e10_W_per_m_K2_s": {"300 K": 5.0, "600 K": 12, "900 K": 22}, "doping_at_that_power_factor_per_cm3": {"300 K": 5e+19, "600 K": 1e+21, "900 K": 1e+21}, "seebeck_coefficient_at_that_power_factor_microvolt_per_K": {"300 K": 161, "600 K": 85, "900 K": 124}, "with_a_coefficient_of_at_least_100_microvolt_per_K": {"highest_power_factor_over_relaxation_time_1e10_W_per_m_K2_s": {"600 K": 11}, "doping_at_that_power_factor_per_cm3": {"600 K": 2e+20}, "seebeck_coefficient_at_that_power_factor_microvolt_per_K": {"600 K": 157}}, "gap_of_these_bands_eV": 0.85}, "structure": {"cell": {"a": 7.117, "b": 4.118, "c": 10.389, "beta": 100.81}, "sites": [["Y", "2e", 0.235, 0.25, 0.4784], ["Bi", "2e", 0.3505, 0.25, 0.8555], ["Se", "2e", 0.5559, 0.25, 0.3531], ["Se", "2e", 0.748, 0.25, -0.0154], ["Se", "2e", 0.9761, 0.25, 0.6638]], "relaxed_in": "r²SCAN+rVV10", "starting_structure": "a calculated one from the Alexandria database"}, "ground_state": {"method": "r²SCAN+rVV10", "program": "dft", "energy_above_hull_meV_per_atom": 36, "magnetic_order": "none"}, "notes_on_the_results": {"notes": ["The undoped crystal's own electrons and holes change the coefficient by 10 μV/K or more up to 10¹⁸ per cm³ at 900 K, and the second set's often at heavier doping and lower temperature too. Those values hang on the gap, and on giving electrons and holes the same relaxation time. r²SCAN usually makes a gap too narrow. HSE06 gives these bands a gap of 1.04 eV.", "The bands have a gap of 0.85 eV, against a gap of 1.65 eV without spin–orbit coupling.", "Within 0.3 eV of their top, the valence bands have maxima at the zone-boundary point k = (0, 0, 0.5) (one valley) and at the zone-boundary point k = (0, 0, 0.5) (one valley, 0.28 eV lower). Here k is in the reciprocal axes of the conventional cell. Valleys with a barrier of under 15 meV between them count as one. Where two bands cross, the interpolation can make the crossing look like a valley.", "The sums count the calculated bands' states within 1.2 eV of the band edges, with BoltzTraP2's limit on the Fermi function's argument (fd._FD_XMAX) set to 60. For the second set, our script finds the mean squared velocity at each energy in bins of 0.005 meV, on up to eight randomly shifted k-meshes.", "BoltzTraP2 interpolated the bands from 763 k-points that symmetry leaves distinct, and misses further points near the edges by about 1 meV. The crystal's lattice planes lie up to 10.2 Å apart, so each k-point near a band edge was put on a line of 12 across the zone, at right angles to those planes. As a check, the sums were repeated with lines of half as many, and with a Fourier series that is smoother from one line to the next, each time with other random shifts. That changes the given tables of Seebeck coefficients and conductivities by 2% or less, with a coefficient's size taken as at least 86 μV/K and at most 500.", "The undoped values hang on the gap, and the coefficient above all on the assumption that electrons and holes have the same relaxation time. At 600 K they hold only for a perfect crystal, since a real one's defects can outnumber so few carriers. At 300 K so few carriers cross the gap that they aren't given.", "The highest power factor is sought among the dopings of 10¹⁷ to 10²¹ per cm³ that give the coefficient the carriers' own sign, and leave the Fermi level within 0.5 eV of the gap. At 600 and 900 K it is still rising at one of those limits. At 600 K its coefficient is under 100 μV/K in size, so the carriers' own conduction of heat would leave a poor thermoelectric."]}, "run_times": {"this_property": ["r²SCAN single point, 2 runs (10 atoms): 10 s (36 k-points) and 18 s (144 k-points) on 4 vCPUs (AMD EPYC).", "r²SCAN single point with band energies (10 atoms, 36 k-points, bands at 89 k-points): 8 s on 16 vCPUs (AMD EPYC).", "r²SCAN single point with band energies, 2 runs (10 atoms, 36 k-points): 14 s (bands at 19 k-points) and 16 s (bands at 41 k-points) on 4 vCPUs (AMD EPYC).", "r²SCAN+SOC single point with band energies, 3 runs (10 atoms, 36 k-points): from 36 s (bands at 46 k-points) to 1.7 min (bands at 135 k-points) on 16 vCPUs, summing to 3.0 min.", "r²SCAN+SOC single point with band energies, 2 runs (10 atoms, 36 k-points, bands at 243 k-points): 85 to 93 s each on 16 vCPUs (Intel Xeon).", "BoltzTraP2, band interpolation and Boltzmann transport, 3 runs (10 atoms, 8 bands): from 10 s (622 irreducible k-points) to 18 s (763 irreducible k-points) on 4 vCPUs (AMD EPYC), summing to 41 s.", "BoltzTraP2, band interpolation and search for valleys (10 atoms, 8 bands, 283 irreducible k-points): 3 s on 4 vCPUs (AMD EPYC).", "Together these used 1.7 vCPU-hours."]}}